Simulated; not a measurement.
{"formula": "Ag2InGaS4", "space_group": "I-4", "property": "quasiparticle band gap", "method": {"name": "G₀W₀ from r²SCAN with the DFT code's correction for the incomplete basis, without phonons or spin–orbit coupling, but for the values that name the coupling", "program": "The DFT code, with the basis correction from", "known_error": "In our tests on 29 compounds of Ag, G₀W₀ from r²SCAN with the basis correction and the self-energy's diagonal alone missed 16 measured band gaps by 0.2 eV on average (by 7% in the median) and by 0.4 at worst, and was too wide in 4 and too narrow in 12. It lay from 0.27 eV below to 0.70 eV above the 13 measured optical gaps, which excitons can lower, and differed from them by 9% in the median. Spin–orbit coupling was included in those tests."}, "notes": ["For the gap with spin–orbit coupling, each band edge is moved as the coupling moves it in r²SCAN.", "Excitons absorb light below this gap: by some tens of meV in a covalent semiconductor, by up to several tenths of an eV in an oxide, and by 1 to 4 eV where molecular ions or separate groups, such as NO₂⁻ or VO₄³⁻, hold them."], "values": {"band_gap_eV": 2.1, "gap_type": "direct", "valence_top_at": "Γ", "conduction_bottom_at": "Γ", "least_direct_gap_eV": 2.1, "numerical_error_eV": 0.25, "quasiparticle_weight_at_valence_top": 0.76, "quasiparticle_weight_at_conduction_bottom": 0.8, "gap_between_the_same_states_in_r²SCAN_eV": 1.17, "gap_between_the_same_states_with_bare_exchange_eV": 8.0, "band_gap_with_spin_orbit_eV": 2.09, "least_direct_gap_with_spin_orbit_eV": 2.09}, "structure": {"cell": {"a": 5.823, "c": 10.873}, "sites": [["Ag", "2a", 0, 0, 0], ["Ag", "2c", 0, 0.5, 0.25], ["In", "2b", 0, 0, 0.5], ["Ga", "2d", 0, 0.5, 0.75], ["S", "8g", 0.2244, 0.2653, 0.6316]], "relaxed_in": "r²SCAN", "starting_structure": "a calculated one from the Materials Project"}, "ground_state": {"method": "r²SCAN", "program": "dft", "energy_above_hull_meV_per_atom": 0, "band_gap_eV": 1.17, "magnetic_order": "none"}, "notes_on_the_results": {"notes": ["On 64 k-points, with the screening and the empty bands cut off at 100 eV, G₀W₀'s gap is an unconverged 1.73 eV between the final edge states. Extrapolating the mesh, from 32 and 64 points, changes that by +0.03 eV. The DFT code's own correction for the incomplete basis, taken from two further runs on that finer mesh, one without it and one with it and with the program's own choice of bands and screening cutoff, changes it by +0.34 eV. The numerical error is about ±0.25 eV, mostly from the basis. The basis's share of that error isn't measured for this crystal, but is taken as 40% of the correction, and at least 0.25 eV.", "The compact d levels of Ag converge very slowly with the basis in GW, so where they form a band edge, the gap rests on the DFT code's correction for that basis, and may be off by a few tenths of an eV.", "Spin–orbit coupling changes r²SCAN's gap by under 0.02 eV.", "As is usual, this G₀W₀ takes only the self-energy's diagonal, and linearises the quasiparticle equation. The weights Z are from the runs without the basis correction.", "The DFT code gives the quasiparticle levels and their correction for the basis, and our own scripts extrapolate them in k-points and interpolate them onto a denser mesh of k-points."]}, "run_times": {"this_property": ["G₀W₀@r²SCAN quasiparticle energies with their ground state (8 atoms, 32 k-points, 463 bands, 100 eV screening cutoff): 24 s on 4 vCPUs (AMD EPYC).", "G₀W₀@r²SCAN quasiparticle energies with their ground state (8 atoms, 4×4×4 k-mesh, 463 bands, 100 eV screening cutoff): 12 s on 16 vCPUs (AMD EPYC).", "r²SCAN single point with band energies, 2 runs (8 atoms, 4×4×4 k-mesh): 5 s (bands at 1 k-point) and 11 s (bands at 11 k-points) on 4 vCPUs.", "G₀W₀@r²SCAN quasiparticle energies without the basis correction, with their ground state (8 atoms, 4×4×4 k-mesh, 463 bands, 100 eV screening cutoff): 2.9 min on 4 vCPUs (Intel Xeon).", "G₀W₀@r²SCAN quasiparticle energies with the basis correction, with their ground state (8 atoms, 4×4×4 k-mesh, 282 bands, 100 eV screening cutoff): 3.9 min on 4 vCPUs (Intel Xeon).", "r²SCAN+SOC single point with band energies (8 atoms, 4×4×4 k-mesh, with a search for the band edges over many further k-points): 6 s on 16 vCPUs (AMD EPYC).", "Together these used 35 vCPU-minutes."]}}